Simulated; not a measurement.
{"series": "Knocking atoms off bare Mo(100), then modified (added Cl: 1 in the cell, or 1.3 per nm²), along the normal", "what_changes": "the kicked atoms", "about": "These values are gathered from the members' own records, and the series may have further members that aren't given here. A pair of members is compared in the methods that have both. The methods disagree on it if two put it in opposite orders, each by more than any stated margin, and it's otherwise too close to tell if one is within that margin. Signs are counted likewise. A percentage is null where the mean size is within the margin. Agreement between methods doesn't show that they're right.", "quantities": [{"quantity": "the least kick that takes it off, in eV", "methods_and_checks": ["Molecular dynamics in r²SCAN in VASP, on few k-points, with each threshold found to within 3%. Where surfaces are compared, each has one site, chosen for its few bonds to the host, and beside a foreign atom if any is. It needn't be the easiest site. A group's atoms all get the same velocity, and the threshold for a recoil of just one of them could be quite different. A sample was searched again in other functionals. Three thresholds in r²SCAN were checked against electron-beam damage. A threshold's largest part is the energy to free an atom, which was checked by 24 elements' cohesive energies, without zero-point or spin–orbit terms. In r²SCAN those are a mean of 0.36 eV (6%) off, and the differences between elements 0.51 eV (25%), of which 94% have the right sign. The three thresholds meet the marks that were set beforehand, but those differences miss theirs, of 20%, so a comparison between elemental solids is rough."], "members": [{"member": "Cl from atom 56, with 2 bonds to Mo", "note": "Its own record lists doubts.", "r²SCAN": 4.74}, {"member": "MoCl from atom 50, with 10 bonds to Mo", "r²SCAN": 7.86}]}, {"quantity": "the frozen removal energy, in eV", "methods_and_checks": ["In VASP, on few k-points. The energy to take the kicked atoms far away with every atom frozen, theirs and the slab's, as single points on the r²SCAN structure. The slab and the free atoms are each neutral, and each the lowest that a few starting spins led to. The other methods start from r²SCAN's electronic states, and only rVV10 has long-range dispersion. Nothing relaxes, so it's more than a desorption energy. It can't be measured."], "members": [{"member": "Cl from atom 56, with 2 bonds to Mo", "note": "Its own record lists doubts.", "r²SCAN": 4.64, "r²SCAN+rVV10": 4.77, "PBEsol": 4.84, "RPBE": 4.19}, {"member": "MoCl from atom 50, with 10 bonds to Mo", "r²SCAN": 7.57, "r²SCAN+rVV10": 8.04, "PBEsol": 8.97, "RPBE": 6.95}], "agreement": {"margin": 0.1, "all methods": {"on_each_member's_sign": {"agree": 2, "disagree": 0}, "on_each_pair's_order": {"agree": 1, "disagree": 0}}, "r²SCAN+rVV10 against r²SCAN": {"on_each_member's_sign": {"agree": 2, "disagree": 0}, "on_each_pair's_order": {"agree": 1, "disagree": 0}, "mean_difference": 0.3, "mean_absolute_difference_as_percent_of_the_mean_size": 4.9, "mean_absolute_difference_in_changes_between_members_as_percent_of_their_mean_size": 11.6}, "PBEsol against r²SCAN": {"on_each_member's_sign": {"agree": 2, "disagree": 0}, "on_each_pair's_order": {"agree": 1, "disagree": 0}, "mean_difference": 0.8, "mean_absolute_difference_as_percent_of_the_mean_size": 13.1, "mean_absolute_difference_in_changes_between_members_as_percent_of_their_mean_size": 41.0}, "RPBE against r²SCAN": {"on_each_member's_sign": {"agree": 2, "disagree": 0}, "on_each_pair's_order": {"agree": 1, "disagree": 0}, "mean_difference": -0.535, "mean_absolute_difference_as_percent_of_the_mean_size": 8.8, "mean_absolute_difference_in_changes_between_members_as_percent_of_their_mean_size": 5.8}}}]}